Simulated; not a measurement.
{"formula": "BaHI", "space_group": "P4/nmm", "property": "band gap under pressure", "method": {"name": "r²SCAN+rVV10, from cells of slightly less and more volume with the shape and atoms relaxed, at 0 K", "program": "dft", "known_error": "In our tests of r²SCAN on nine mostly stiff crystals without moments, the gap's dE/d ln V was on average 1.0 eV from the measured one and its dE/dP 7 meV per GPa, though a soft crystal's error per GPa can be many times that."}, "notes": ["The slopes leave out spin–orbit coupling, which can change them.", "The remaining notes are on the crystal's structure and ground state.", "The gap in r²SCAN+rVV10 is typically 20 to 30% too narrow, by our tests."], "values": {"gap_slope_with_pressure_meV_per_GPa": -92.1, "gap_slope_with_log_volume_eV": 2.66, "least_direct_gap_slope_with_log_volume_eV": 2.66, "hydrostatic_bulk_modulus_GPa": 28.9}, "structure": {"origin_choice": 2, "cell": {"a": 4.713, "c": 7.689}, "sites": [["Ba", "2c", 0.25, 0.25, 0.1731], ["H", "2a", 0.75, 0.25, 0], ["I", "2c", 0.25, 0.25, 0.6591]], "relaxed_in": "r²SCAN+rVV10", "starting_structure": "a measured one from the Crystallography Open Database"}, "ground_state": {"method": "r²SCAN+rVV10", "program": "dft", "energy_above_hull_meV_per_atom": 0, "band_gap_eV": 3.05, "band_gap_with_spin_orbit_eV": 2.95, "magnetic_order": "none"}, "notes_on_the_results": {"notes": ["With 2% less and more volume (steps of 0.02 in ln V), and the shape and atoms relaxed, the pressure changes by +0.61 and −0.55 GPa, which is a bulk modulus of 28.9 GPa. Each 1% of volume changes a by 0.22% and c by 0.56%.", "The r²SCAN+rVV10 gap changes by −53 meV when squeezed and by +53 meV when stretched, so dE/d ln V is 2.66 eV and dE/dP is −92.1 meV per GPa.", "The gap stays direct, so the least direct gap has nearly the same slope."]}, "run_times": {"this_property": ["r²SCAN+rVV10 relaxation in a fixed cell, 5 runs (6 atoms, 216 k-points): from 10 s (1 step) to 17 s (4 steps) on 4 vCPUs (AMD EPYC), summing to 66 s.", "r²SCAN+rVV10 single point with band energies, 3 runs (6 atoms, 75 k-points): from 8 s (bands at 35 k-points) to 13 s (bands at 36 k-points) on 4 vCPUs (AMD EPYC), summing to 29 s.", "Together these used 6.3 vCPU-minutes."]}}